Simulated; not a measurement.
{"formula": "Mn2Co2RhPtAl2", "space_group": "P-4m2", "property": "magnetic moments under pressure", "method": {"name": "r²SCAN, from cells of slightly less and more volume with the shape and atoms relaxed, at 0 K", "program": "dft", "known_error": "In our tests of r²SCAN on three strongly magnetic metals, the net moment's fall with pressure was within 12% of the measured one in two of them, but three times too small in YFe₂, and in 29 crystals whose d ln m/d ln V was 1 or more, another meta-GGA found no magnetic order in half, and typically differed by a factor of two in the rest."}, "notes": ["The values leave out spin–orbit coupling.", "The remaining notes are on the crystal's structure and ground state.", "r²SCAN puts the magnetic metals Cr, Fe and Co too low in energy beside many of their compounds, so one that has been made can seem unstable, most of all where that element is among its competing phases.", "r²SCAN can give a metal moments that are too large, or that the real one lacks, and can choose the wrong order."], "values": {"log_moment_slope_with_log_volume": 0.58, "hydrostatic_bulk_modulus_GPa": 182}, "structure": {"cell": {"a": 4.177, "c": 5.913}, "sites": [["Mn", "2g", 0, 0.5, 0.2453], ["Co", "1a", 0, 0, 0], ["Co", "1c", 0.5, 0.5, 0.5], ["Rh", "1b", 0.5, 0.5, 0], ["Pt", "1d", 0, 0, 0.5], ["Al", "2g", 0, 0.5, 0.7547]], "relaxed_in": "r²SCAN", "starting_structure": "a calculated one from the Open Quantum Materials Database"}, "ground_state": {"method": "r²SCAN", "program": "dft", "energy_above_hull_meV_per_atom": 49, "magnetic_order": "ferromagnetic"}, "notes_on_the_results": {"notes": ["With 2% less and more volume (steps of 0.02 in ln V), and the shape and atoms relaxed, in the same magnetic order, the pressure changes by +3.82 and −3.45 GPa, which is a bulk modulus of 182 GPa. Each 1% of volume changes a by 0.33% and c by 0.35%.", "The integral of the spin density's size, which is 1.39 μB per atom, changes by −1.13% when squeezed and by +1.17% when stretched, so d ln m/d ln V is 0.58. The net moment changes by −0.078 and +0.084 μB per formula unit."]}, "run_times": {"this_property": ["r²SCAN relaxation in a fixed cell, 5 runs (8 atoms, 864 k-points, spin-polarised): from 11 s (1 step) to 15 s (2 steps) on 16 vCPUs (AMD EPYC), summing to 67 s."]}}